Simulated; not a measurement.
{"formula": "ZrCu6Al6", "space_group": "Immm", "property": "optical response and colour of a metal", "method": {"name": "r²SCAN", "program": "dft", "known_error": "In our tests on 21 metals, its reflectance near 633 nm missed the measured one by 4 percentage points in the median, but by 19 to 28 in copper, TiN and AuAl₂, and in an earlier test by 38 in VN."}, "notes": ["The spectrum is that of independent particles, without local fields or spin–orbit coupling. The free electrons' damping isn't calculated, but taken as 0.1 eV. The transitions between bands are smeared by 0.1 eV, and their lifetimes, which would smooth peaks and dips, are left out.", "A reflectance is a flat surface's at normal incidence, and the colour is that of its mirror reflection in daylight. They and ε are means over polarisations. The film is free-standing and has that mean ε, and the sunlight is AM1.5G. The sphere is far smaller than the wavelength, and a value for a range is a mean over photon energy. The dip is the lowest clear local minimum from 390 to 750 nm, and its place is only rough.", "r²SCAN puts the filled d bands of Cu too high, so any transitions from them begin too low, in a true metal by some tenths of an eV.", "The lowest plasmon is taken as the first energy at which ε₁ rises through zero with an ε₂ under 2, or under 5 if that zero is sharp. The strongest peak of energy loss can lie far higher. Over 8 eV ε₁ often grazes zero, so the plasmon can be many eV wide, and another zero could have counted. Its energy hasn't been tested against measurement."], "values": {"unscreened_plasma_energy_of_free_electrons_eV": 5.03, "least_unscreened_plasma_energy_over_polarisations_eV": 4.6, "polarisation_of_plasmon_and_onset": "along a", "lowest_plasmon_eV": 16.41, "interband_onset_eV": null, "reflectance_percent": {"450 nm": 53, "550 nm": 55, "633 nm": 56, "650 nm": 56}, "permittivity_at_633_nm": {"ε1": -1.1, "ε2": 20}, "dip_in_reflectance": {"wavelength_nm": 410, "reflectance_percent": 51}, "interband_ε2": {"0.5 eV": 65, "0.75 eV": 40, "1 eV": 28, "1.25 eV": 26, "1.5 eV": 27, "2 eV": 20, "3 eV": 17, "5 eV": 8.4}, "plasmonic_quality_−ε1/ε2_at_633_nm": 0.05, "colour_CIELAB": {"L*": 79, "a*": 0, "b*": 2, "C*": 2}, "sunlight_absorbed_by_an_opaque_piece_percent": 39, "daylight_through_a_10_nm_film_percent": 22, "width_of_hyperbolic_range_eV": 0.0, "absorption_of_a_small_sphere_in_water_um2_per_um3": {"400 to 700 nm": 14, "700 to 1350 nm": 5.1}, "mean_interband_ε2_from_800_to_2500_nm": 34}, "structure": {"cell": {"a": 5.012, "b": 8.417, "c": 8.516}, "sites": [["Zr", "2a", 0, 0, 0], ["Cu", "4h", 0, 0.2653, 0.5], ["Cu", "8k", 0.25, 0.25, 0.25], ["Al", "4g", 0, 0.3434, 0], ["Al", "4i", 0, 0, 0.3444], ["Al", "4j", 0.5, 0, 0.1874]], "relaxed_in": "r²SCAN", "starting_structure": "a calculated one, made by putting other elements into a structure from the Materials Project or the Crystallography Open Database and relaxing it with the learned potential PET-OMat"}, "ground_state": {"method": "r²SCAN", "program": "dft", "energy_above_hull_meV_per_atom": 0, "magnetic_order": "none"}, "notes_on_the_results": {"notes": ["The free electrons' plasma energy is 5.03 eV (5.7 along a, 4.7 along b and 4.6 along c). The plasmon is given for light polarised along a, where the crystal conducts best. That polarisation's ε₁ first rises through zero at 2.95 eV, but with an ε₂ of 13 that is too damped to count as a plasmon. The lowest zero that is sharp, or has little loss, is the plasmon at 16.41 eV.", "For light polarised along a, the ε₂ of the transitions between bands is already over 1 at 0.3 eV, the lowest energy that is looked at, so no onset is given. A clear window, in which it stays under 1 just above the plasmon, is looked for only where the plasmon lies under 5 eV.", "At 633 nm, by axis, ε is −5.4 + 20i along a, 5.7 + 21i along b and −3.5 + 20i along c. Depending on the polarisation, it reflects 59% along a, 51% along b and 57% along c, a contrast of 8 points.", "The absorption of a small sphere of it in water has no strong, clear peak between 0.5 and 5 eV, but rises to 61 μm² per μm³ by 5 eV. The sphere's plasmon needs ε₁ near −3.5 and a small ε₂.", "From 1.16 eV to 3.21 eV, ε₁ is negative for one polarisation and positive for another. But to count as hyperbolic it has to be larger in size than ε₂ in both, and no such range is 0.05 eV wide. Within that stretch it comes nearest at 2.32 eV, where ε is −5.7 + 16i along a, 5.8 + 22i along b and −1.8 + 19i along c."]}, "run_times": {"this_property": ["r²SCAN single point with independent-particle optics (13 atoms, 375 k-points, 135 bands, k·p interpolation between the k-points): 2.2 min on 4 vCPUs (AMD EPYC)."]}}